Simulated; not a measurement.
{"formula": "V2H", "space_group": "I4_1/amd", "property": "electron–phonon coupling and superconductivity", "method": {"name": "Harmonic phonons and their coupling to the electrons by linear response in r²SCAN, without spin–orbit coupling, and then the isotropic Eliashberg equations, with an assumed μ* of 0.13, the conventional value (arXiv:cond-mat/9604124), which we take at the phonons' root mean square energy", "program": "dft", "known_error": "In our tests on 39 superconductors it gave 0.3 to 5.5 times the measured transition temperature, and typically 1.3 times, on 20 its λ was typically 1.5 times the value inferred from experiment, and a few metals that hardly superconduct, or don't, got transitions of up to 12 K."}, "notes": ["The mesh of phonons stands for a supercell 16 Å wide. The electrons' smearing of 0.4 eV, with which the phonons were calculated, can hide a weak charge-density wave. For the sums over the Fermi surface, the phonons and their coupling were interpolated onto a much denser mesh.", "Spin fluctuations are left out, and if they are strong here they would lower the transition, or remove it.", "In our test, V and two compounds of Ni got three to five times their measured transitions, and other crystals that are rich in V, Cr or Ni may too.", "Our own script gets the gap at 0 K, which is Δ and not 2Δ, from the isotropic transition by Mitrović's fit, the coherence length from that gap, and the penetration depth from λ and the plasma energy, as means over directions for a crystal without defects.", "The remaining notes are on the crystal's structure and ground state.", "A real form can lie above another if it is made at high pressure or temperature. DFT can also misrank two forms, as r²SCAN puts rutile above anatase, and hcp Co above bcc."], "caution": "The crystal's structure or ground state is in some doubt; see the notes after the results.", "values": {"electron_phonon_coupling_lambda": 0.67, "lambda_by_the_element_that_moves": {"V": 0.58, "H": 0.1}, "three_lowest_branches_share_of_lambda_percent": 28, "most_strongly_coupled_share_of_the_zone_that_gives_half_of_lambda_percent": 43, "superconducting_temperature_K": 5.6, "superconducting_temperature_at_other_mu_star_K": {"0.10": 7.9, "0.16": 3.8}, "superconducting_temperature_anisotropic_K": 6.6, "superconducting_temperature_by_mcmillans_formula_K": 6.3, "superconducting_temperature_by_allen_and_dynes_formula_K": 6.5, "superconducting_gap_meV": 0.87, "gap_spread_percent": 47, "london_penetration_depth_nm": 49, "coherence_length_nm": 54, "sommerfeld_coefficient_with_phonon_enhancement_mJ_per_K2_per_mol_of_formula_units": 8.3, "states_of_both_spins_at_fermi_level_per_eV_per_atom": 0.7, "plasma_energy_eV": 5.2, "root_mean_square_fermi_speed_1e6_m_per_s": 0.37, "coupling_weighted_logarithmic_mean_phonon_energy_meV": 23, "coupling_weighted_root_mean_square_phonon_energy_meV": 31, "lambda_times_mean_square_phonon_energy_meV2": 660, "phonon_energy_below_which_half_of_lambda_lies_meV": 26, "highest_phonon_energy_meV": 240}, "measured": ["Measured on VH0.5 (alloy): Sommerfeld coefficient 3.03 mJ/(K²·mol of atoms)."], "structure": {"origin_choice": 2, "cell": {"a": 5.855, "c": 6.645}, "sites": [["V", "16h", 0, 0.0019, 0.7318], ["H", "8c", 0, 0, 0]], "relaxed_in": "r²SCAN", "starting_structure": "a calculated one from the Materials Project"}, "ground_state": {"method": "r²SCAN", "program": "dft", "energy_above_hull_meV_per_atom": 9, "magnetic_order": "none"}, "notes_on_the_results": {"notes": ["The anisotropic transition temperature is from equations that let the gap vary over the Fermi surface, and follow the density of states away from the Fermi level. At a quarter of that temperature, the middle 90% of the states at the Fermi level have gaps of 0.77 to 1.24 meV, a spread of 47% of their mean.", "With an eighth of the points on the mesh for the Fermi surface, λ comes out within 1%, and the transition within 0.1 K. The full mesh's density of states is within 3% of the converged one. There were 2 runs, in which the phonons' mesh, the k-points and the Fermi surface's mesh stood for supercells of the following widths. At 13, 40 and 80 Å, the softest phonons depended much on their interpolation, and λ was 0.67. The run at 16, 32 and 96 Å gave this result. At q = (0.5, 0, 0.5) in the reciprocal axes of the cell that is given, where a distortion would double the primitive cell, the phonons are merely interpolated, so an instability there could be missed. Plainly interpolated, some phonons would be imaginary, and only their correction on a finer mesh of k-points makes them real, so λ is rougher than usual.", "What hydrogen's large zero-point motion does beyond harmonic phonons is left out, which can make the transition several times too high.", "The remaining notes are on the crystal's structure and ground state.", "The crystal lies 9 meV per atom above another structure of this formula, one built by analogy with a form of Ta₂H, in space group C222."]}, "run_times": {"this_property": ["r²SCAN single point, 2 runs (12 atoms): 8 s (72 k-points) and 13 s (720 k-points) on 4 vCPUs (Intel Xeon).", "r²SCAN relaxation, 2 runs (12 atoms): 10 s (7×7×7 k-mesh, 6 steps) and 11 s (720 k-points, 5 steps) on 16 vCPUs (Intel Xeon).", "r²SCAN DFPT electron–phonon coupling with its ground state, Boltzmann resistivity and Eliashberg equations, 2 runs (12 atoms): 12 min (6×6×6 k-mesh, 3×3×3 q-mesh, 18×18×18 fine k- and q-mesh) and 36 min (432 k-points, 16-point q-mesh, 3,456-point fine k- and q-mesh) on 60 vCPUs (AMD EPYC).", "Together these used 48 vCPU-hours."]}}